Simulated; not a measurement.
{"formula": "KCu2NbSe4", "space_group": "Ama2", "property": "band gap under pressure", "method": {"name": "r²SCAN+rVV10, from cells of slightly less and more volume with the shape and atoms relaxed, at 0 K", "program": "dft", "known_error": "In our tests of r²SCAN on nine mostly stiff crystals without moments, the gap's dE/d ln V was on average 1.0 eV from the measured one and its dE/dP 7 meV per GPa, though a soft crystal's error per GPa can be many times that."}, "notes": ["The remaining notes are on the crystal's structure and ground state.", "r²SCAN+rVV10 puts Cu's and Ag's filled d levels too high, so such a compound's gap is typically 0.6 to 1.1 eV too narrow, and can close."], "caution": "Some of these results are doubtful; see the notes after them.", "structure": {"cell": {"a": 7.62, "b": 18.814, "c": 5.639}, "sites": [["K", "4b", 0.25, 0.1822, 0], ["Cu", "4a", 0, 0, 0.2634], ["Cu", "4b", 0.25, 0.3929, 0.2453], ["Nb", "4b", 0.25, 0.3895, 0.7454], ["Se", "4b", 0.25, 0.2868, 0.4904], ["Se", "4b", 0.25, 0.4972, 0.4972], ["Se", "8c", 0.0089, 0.1076, 0.4964]], "relaxed_in": "r²SCAN+rVV10", "starting_structure": "a measured one from the Crystallography Open Database"}, "values": {"gap_slope_with_pressure_meV_per_GPa": -34.1, "gap_slope_with_log_volume_eV": 0.9, "least_direct_gap_slope_with_log_volume_eV": 0.71, "hydrostatic_bulk_modulus_GPa": 26.3}, "ground_state": {"method": "r²SCAN+rVV10", "program": "dft", "energy_above_hull_meV_per_atom": 0, "band_gap_eV": 1.59, "magnetic_order": "none"}, "notes_on_the_results": {"notes": ["With 2% less and more volume (steps of 0.02 in ln V), and the shape and atoms relaxed, the pressure changes by +0.56 and −0.49 GPa, which is a bulk modulus of 26.3 GPa. Each 1% of volume changes a by 0.37%, b by 0.46% and c by 0.18%.", "The r²SCAN+rVV10 gap changes by −18 meV when squeezed and by +18 meV when stretched, so dE/d ln V is 0.90 eV and dE/dP is −34.1 meV per GPa.", "The least direct gap changes by −15 meV when squeezed and by +14 meV when stretched, so its dE/d ln V is 0.71 eV and its dE/dP is −27.0 meV per GPa.", "A slope of under 1 eV in the volume is within the method's error, so even its sign is unsure."]}, "run_times": {"this_property": ["r²SCAN+rVV10 relaxation in a fixed cell, 6 runs (16 atoms, 120 k-points): from 23 s (1 step) to 59 s (5 steps) on 16 vCPUs (AMD EPYC), summing to 3.9 min.", "r²SCAN+rVV10 single point with band energies, 3 runs (16 atoms, 24 k-points, bands at 19 k-points): 10 to 12 s each on 16 vCPUs (AMD EPYC), summing to 33 s.", "Together these used 71 vCPU-minutes."]}}